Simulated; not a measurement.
{"formula": "Er2Fe12P7", "space_group": "Pm", "property": "Bader charges", "method": {"name": "r²SCAN, with Bader's analysis of the density", "program": "our DFT code", "known_error": "In our tests on ten compounds of lanthanides with 4f in the core, our DFT code's charge on the lanthanide was 0.03 to 0.08 e higher than VASP's, and no other element's differed by more."}, "notes": ["Sites are numbered by element in the order of the structure's list, and are given only where an element's atoms differ by 0.05 e or more.", "A Bader charge is not an oxidation state: in a salt it's usually smaller, and in an alloy it also counts how the atoms share the space.", "Our own script averages the atoms' charges, and gives any maximum of the density on a bond between two like atoms of a non-metal or metalloid to those atoms.", "Electrons between the atoms, as in an electride, count as an atom's unless the density has a maximum there.", "The remaining notes are on the crystal's structure and ground state.", "Er is calculated as trivalent, with its 4f electrons held in the core, so their moment and levels are left out. Its PAW file is pslibrary's, regenerated with an added f projector that was set by agreement with VASP.", "r²SCAN puts the magnetic metals Cr, Fe and Co too low in energy beside many of their compounds, so one that has been made can seem unstable, most of all where that element is among its competing phases.", "r²SCAN can give a metal moments that are too large, or that the real one lacks, and can choose the wrong order."], "caution": "The crystal's structure or ground state is in some doubt; see the notes after the results.", "structure": {"cell": {"a": 9.219, "b": 3.572, "c": 9.259, "beta": 119.3}, "sites": [["Er", "1a", 0, 0, 0], ["Er", "1b", 0.3323, 0.5, 0.6714], ["Fe", "1a", 0.0896, 0, 0.3844], ["Fe", "1a", 0.2938, 0, 0.9075], ["Fe", "1a", 0.3874, 0, 0.215], ["Fe", "1a", 0.6178, 0, 0.7128], ["Fe", "1a", 0.7784, 0, 0.1751], ["Fe", "1a", 0.8217, 0, 0.6101], ["Fe", "1b", 0.0491, 0.5, 0.7663], ["Fe", "1b", 0.2304, 0.5, 0.2852], ["Fe", "1b", 0.5488, 0.5, 0.129], ["Fe", "1b", 0.5774, 0.5, 0.4697], ["Fe", "1b", 0.7075, 0.5, 0.9431], ["Fe", "1b", 0.8972, 0.5, 0.4327], ["P", "1a", 0.0849, 0, 0.6351], ["P", "1a", 0.3749, 0, 0.459], ["P", "1a", 0.5444, 0, 0.9284], ["P", "1a", 0.6687, 0, 0.3379], ["P", "1b", 0.2517, 0.5, 0.0341], ["P", "1b", 0.7955, 0.5, 0.752], ["P", "1b", 0.9414, 0.5, 0.2016]], "relaxed_in": "r²SCAN", "starting_structure": "a calculated one from the Materials Project"}, "values": {"mean_charges_e": {"Er": 1.61, "Fe": 0.38, "P": -1.11}, "charges_of_unlike_sites_e": {"Fe1": 0.34, "Fe2": 0.22, "Fe3": 0.35, "Fe4": 0.36, "Fe5": 0.21, "Fe6": 0.31, "Fe7": 0.26, "Fe8": 0.29, "Fe9": 0.65, "Fe10": 0.65, "Fe11": 0.26, "Fe12": 0.63, "P1": -1.13, "P2": -1.2, "P3": -1.05, "P4": -0.94, "P5": -1.13, "P6": -1.16, "P7": -1.13}, "mean_basin_volumes_Å3": {"Er": 13.8, "Fe": 10.7, "P": 15.7}}, "ground_state": {"method": "r²SCAN", "program": "our DFT code", "energy_above_hull_meV_per_atom": 27, "magnetic_order_without_4f_moments": "ferrimagnetic", "kind_of_order_is_decided_in_this_method": false}, "notes_on_the_results": {"notes": ["The remaining notes are on the crystal's structure and ground state.", "The crystal's relaxation began in space group P-6 with 21 atoms in the primitive cell, and didn't keep that symmetry.", "The magnetic order is undecided, since the runs disagree on how the lowest states rank.", "A non-collinear magnetic order, of which none was calculated, is likely to be lower."]}, "run_times": {"this_property": ["Our DFT code, r²SCAN single point with Bader charges (21 atoms, 504 k-points, spin-polarised): 6.7 min on 16 vCPUs (AMD EPYC)."]}}